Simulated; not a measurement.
{"formula": "NaClO3", "space_group": "P2_13", "property": "relaxed structure and ground state", "method": {"name": "LDA", "program": "dft", "in_general": "The crystal is relaxed with density functional theory in a plane-wave PAW code, using LDA, the local density approximation, with spin. DFT starts from a learned potential's guess (PET-MAD or PET-OMat) where that lies near the starting structure, and from the starting structure too where the guess goes far. A few collinear magnetic orders are tried wherever a moment survives, and the relaxation keeps the starting symmetry unless such an order lowers it. All this is at 0 K, for perfectly ordered crystals, without zero-point energy, spin–orbit coupling, a Hubbard U or long-range dispersion forces.", "caveats": ["Its PAW files were made for PBE, and in tests two programs' LDA formation energies typically differed by 0.01 eV per atom, and by 0.02 in oxides."]}, "structure": {"cell": {"a": 6.375}, "sites": [["Na", "4a", 0.0724, 0.0724, 0.0724], ["Cl", "4a", 0.4114, 0.4114, 0.4114], ["O", "12b", 0.0017, 0.2055, 0.4069]], "relaxed_in": "LDA", "starting_structure": "a measured one from the Crystallography Open Database", "before_relaxation": {"space_group": "P2_13", "cell": {"a": 6.57}, "sites": [["Na", "4a", 0.064, 0.064, 0.064], ["Cl", "4a", 0.417, 0.417, 0.417], ["O", "12b", 0, 0.197, 0.408]]}}, "values": {"volume_Å3_per_atom": 12.95, "density_g_per_cm3": 2.73, "formation_energy_eV_per_atom": -0.995, "band_gap_eV": 5.52, "least_direct_gap_eV": 5.52, "magnetic_order": "none"}, "measured": ["Measured at an unlisted temperature: a = 6.570 Å (Zeitschrift für Kristallographie 71, 517, 1929; COD 1010216). Cells that old were often given in kX units, and so may be 0.2% too short. The relaxed volume is 8.6% smaller. In the measured cell, the relaxed fractional coordinates put every atom within 0.10 Å of its measured place."], "notes_on_the_results": {"notes": ["Relaxed NaClO₃: space group P2_13, 20 atoms in the primitive cell, 12.95 Å³ per atom, 2.73 g/cm³", "Neighbours: Na has 6 O (3 at 2.34 and 3 at 2.39 Å) [NaO₆ octahedron, angles 83 to 105°]. Cl has 3 O at 1.49 Å. O has 1 Cl at 1.49 Å and 2 Na at 2.34 and 2.39 Å.", "Formation energy: −0.995 eV per atom, from bcc Na (space group Im-3m), Cl₂ molecules and O₂ molecules.", "Magnetism: no moments survive from a start with parallel spins.", "Band gap (LDA): 5.52 eV, direct, at a point near k = (0.4, 0, 0). Here k is in the reciprocal axes of the conventional cell."]}, "run_times": {"this_calculation": ["LDA single point, 2 runs (20 atoms): 4 s (128 k-points) and 9 s (32 k-points, spin-polarised) on 4 vCPUs (AMD EPYC).", "LDA relaxation (20 atoms, 32 k-points, 5 steps): 13 s on 4 vCPUs (AMD EPYC).", "LDA single point with band energies, 3 runs (20 atoms, 32 k-points): from 5 s (bands at 7 k-points) to 13 s (bands at 32 k-points) on 4 vCPUs (AMD EPYC), summing to 25 s.", "Together these used 3.4 vCPU-minutes."]}}